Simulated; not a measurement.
{"formula": "Hf4CoAuP2", "space_group": "Pm", "property": "plasma frequency and Fermi velocity", "method": {"name": "r²SCAN", "program": "The DFT code and BoltzTraP2 26.3.1", "known_error": "In our tests on 28 metals, its plasma frequencies missed the measured ones by 13% in the median and were mostly too high, most of all in the magnets Fe and FeSn, at 1.7 and 2.6 times the measured."}, "notes": ["BoltzTraP2 interpolated the bands from 13568 irreducible k-points. The sums over the Fermi surface are at 300 K, without spin–orbit coupling. The plasma frequency is Drude's, unscreened. All electrons are taken to have one mean free path λ, which isn't calculated. Correlations that make electrons heavier are left out.", "These are the figures of the magnetic order that is given, and can change much with that order.", "The remaining notes are on the crystal's structure and ground state.", "r²SCAN puts the magnetic metals Cr, Fe and Co too low in energy beside many of their compounds, so one that has been made can seem unstable, most of all where that element is among its competing phases."], "caution": "The crystal's structure or ground state is in some doubt; see the notes after the results.", "structure": {"cell": {"a": 5.244, "b": 3.617, "c": 7.69, "beta": 109.39}, "sites": [["Hf", "1a", 0, 0, 0], ["Hf", "1a", 0.494, 0, 0.4522], ["Hf", "1b", 0.0562, 0.5, 0.6045], ["Hf", "1b", 0.5645, 0.5, 0.1331], ["Co", "1a", 0.9226, 0, 0.3482], ["Au", "1b", 0.6463, 0.5, 0.7542], ["P", "1a", 0.3839, 0, 0.8582], ["P", "1b", 0.1348, 0.5, 0.2623]], "relaxed_in": "r²SCAN", "starting_structure": "a calculated one from the Open Quantum Materials Database"}, "values": {"plasma_frequency_eV": 2.13, "rms_fermi_velocity_1e5_m_per_s": 2.76, "resistivity_times_mean_free_path_1e-16_ohm_m2": 32.9, "lowest_plasma_frequency_eV": 1.26, "highest_plasma_frequency_eV": 3.07, "resistivity_times_mean_free_path_along_best_axis_1e-16_ohm_m2": 17.0, "resistivity_times_mean_free_path_along_worst_axis_1e-16_ohm_m2": 90.2}, "ground_state": {"method": "r²SCAN", "program": "dft", "energy_above_hull_meV_per_atom": 89, "magnetic_order": "antiferromagnetic", "kind_of_order_is_decided_in_this_method": false}, "notes_on_the_results": {"notes": ["The plasma frequency is 3.07 eV along b, 1.60 at 4° from the normal to the bc plane and 1.26 at 4° from c, with a root mean square of 2.13. On their own k-mesh, these sums have 0.39 states per eV and atom at the Fermi level.", "The resistivity times λ is 17.0 × 10⁻¹⁶ Ω m² along b, 47.2 at 8° from a and 90.2 at 8° from the normal to the ab plane, with a harmonic mean of 32.9.", "The remaining notes are on the crystal's structure and ground state.", "The magnetic order is undecided, since the lowest states are too close to rank with confidence. DFT often gives a metal weak moments that the real one lacks, so this one's may not be real."]}, "run_times": {"this_property": ["r²SCAN single point with band energies, 40 runs (16 atoms, 320 k-points, spin-polarised): from 98 s (bands at 93 k-points) to 17 min (bands at 646 k-points) on 16 vCPUs, summing to 4.3 h.", "BoltzTraP2, band interpolation and Boltzmann transport, 4 runs (16 atoms): from 3 s (12 bands, 93 irreducible k-points) to 13 s (14 bands, 1,593 irreducible k-points) on 4 vCPUs (Intel Xeon), summing to 25 s.", "BoltzTraP2, band interpolation and Boltzmann transport, 2 runs (16 atoms, 14 bands): 58 s (4,891 irreducible k-points) and 10 min (13,568 irreducible k-points) on 32 vCPUs (Intel Xeon).", "Together these used 75 vCPU-hours."]}}